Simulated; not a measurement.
{"formula": "Zr2Co2Zn", "space_group": "P4/mbm", "property": "relaxed structure and formation energy", "method": {"name": "r²SCAN", "program": "dft", "known_error": "On magnetic metals in our tests, it missed measured formation enthalpies by 0.08 eV per atom and volumes by 2% on average. Its competing phases and elements may have used any of our builds. Put on one zero, their energies agreed within 0.13 meV per atom in nine of ten, but about one magnetic run in fifty ended in another state."}, "notes": ["A learned potential took the relaxation's first steps, and DFT finished it. No distortion of lower symmetry was looked for, except any that an order of spins or orbitals brings, so the crystal may be unstable against one.", "The hull is built from a list of measured and predicted phases of these elements, in the same method. Most of those were relaxed by a learned potential and then loosely by DFT, which in a few left the potential's cell as it was.", "In our tests the cohesive energies of 22 transition metals missed by 0.4 eV per atom on average, and a compound carries its elements' errors in proportion.", "The states at the Fermi level are averaged over about 0.1 eV.", "The formation energy is relative to ω-Zr (lower in r²SCAN than its usual form), ferromagnetic fcc Co (lower in r²SCAN than its usual form) and hcp Zn.", "r²SCAN puts the magnetic metals Cr, Fe and Co too low in energy beside many of their compounds, so one that has been made can seem unstable, most of all where that element is among its competing phases. In our tests, the formation energies of CoSb, Co₂P, Zr₂Co, HfCo₂, FeGe, FeSi and Cr₃Si lay about 0.1 to 0.2 eV per atom above measured ones, but those of Pt's alloys with Cr or Fe (CrPt₃, FePt, FePt₃ and Fe₃Pt) lay about as far below.", "r²SCAN can give a metal moments that are too large, or that the real one lacks, and can choose the wrong order."], "caution": "Some of these results are doubtful; see the notes after them.", "values": {"formation_energy_eV_per_atom": -0.23, "energy_above_hull_meV_per_atom": 84, "cohesive_energy_eV_per_atom": 4.69, "band_gap_eV": 0.0, "states_at_fermi_level_per_eV_per_atom": 0.58, "unenhanced_sommerfeld_coefficient_mJ_per_K2_per_mol_of_atoms": 1.38, "density_g_per_cm3": 7.51, "volume_Å3_per_atom": 16.18, "magnetic_order": "antiferromagnetic", "kind_of_order_is_decided_in_this_method": true, "net_moment_μB_per_formula_unit": 0.0, "dimensions_of_bonding": 3, "is_polar": false, "nearest_neighbours_Å": {"Co–Co": 2.34, "Zr–Co": 2.59, "Co–Zn": 2.78}, "neighbours": {"Zr": "6 Co (2 at 2.59 and 4 at 2.70 Å), 4 Zn at 3.05 Å and 2 Zr at 3.33 Å", "Co": "1 Co at 2.34 Å, 6 Zr (2 at 2.59 and 4 at 2.70 Å) and 2 Zn at 2.78 Å", "Zn": "4 Co at 2.78 Å, 8 Zr at 3.05 Å and 2 Zn at 3.33 Å"}, "lowest_mixture_of_other_formulas": [{"formula": "ZrCo", "space_group": "Pm-3m", "share_of_atoms": 0.529, "formation_energy_eV_per_atom": -0.318, "structure_is_from": "the Materials Project"}, {"formula": "ZrZn2", "space_group": "Fd-3m", "share_of_atoms": 0.3, "formation_energy_eV_per_atom": -0.374, "structure_is_from": "the Materials Project"}, {"formula": "Zr6Co23", "space_group": "Fm-3m", "share_of_atoms": 0.171, "formation_energy_eV_per_atom": -0.195, "structure_is_from": "the Materials Project"}], "energy_above_that_mixture_meV_per_atom": 84}, "structure": {"cell": {"a": 6.969, "c": 3.332}, "sites": [["Zr", "4g", 0.18, 0.68, 0], ["Co", "4h", 0.3813, 0.8813, 0.5], ["Zn", "2b", 0, 0, 0.5]], "relaxed_in": "r²SCAN", "before_relaxation": {"source": "a calculated one from the Open Quantum Materials Database", "space_group": "P4/mbm", "cell": {"a": 6.889, "c": 3.372}, "sites": [["Zr", "4g", 0.1741, 0.6741, 0], ["Co", "4h", 0.3728, 0.8728, 0.5], ["Zn", "2b", 0, 0, 0.5]]}}, "notes_on_the_results": {"notes": ["Another structure of this formula, one from OQMD in space group Immm, lies 44 meV per atom below the crystal. That structure has a formation energy of −0.274 eV per atom and 15.8 Å³ per atom, and is listed with 5 atoms in its primitive cell. On its own mesh of k-points, that structure's gap is zero in r²SCAN.", "In its magnetic order, a distortion strains the crystal by up to 0.4%, which is averaged out in the structure that is given."]}, "run_times": {"relaxation_and_ground_state": ["The learned potential PET-OMat, first guess at the structure, which DFT may not use (10 atoms): 14 s on 4 vCPUs (AMD EPYC).", "r²SCAN single point, 8 runs (10 atoms): from 13 s (72 k-points, spin-polarised) to 1.7 min (500 k-points, spin-polarised) on 4 vCPUs (Intel Xeon), summing to 7.2 min.", "r²SCAN single point, 9 runs (spin-polarised): from 9 s to 23 s (both of those: 20 atoms, 128 k-points, light settings) on 16 vCPUs, summing to 2.2 min.", "r²SCAN relaxation, 4 runs (spin-polarised): from 15 s (10 atoms, 224 k-points, 6 steps) to 24 s (10 atoms, 500 k-points, 4 steps) on 16 vCPUs, summing to 74 s.", "r²SCAN single point (20 atoms, 128 k-points, spin-polarised, light settings): 75 s on 16 vCPUs (AMD EPYC).", "r²SCAN single point with band energies (20 atoms, 288 k-points, bands at 156 k-points, spin-polarised): 64 s on 16 vCPUs (AMD EPYC).", "Together these used 2.0 vCPU-hours."]}}